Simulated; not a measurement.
{"formula": "AmIF", "space_group": "P4/nmm", "property": "one free layer's structure and bands, and the energy to peel it off the crystal", "method": {"name": "r²SCAN+rVV10, with HSE06 for the gap that is marked so", "program": "our DFT code", "known_error": "Layers with moments or a Hubbard U are all but untested against measurement, and in our tests of r²SCAN+rVV10 on others its exfoliation energies lay within the wide scatter of measurements for three crystals and 35% under the one measurement for a fourth, the gaps of 11 monolayers were on average a fifth narrower than tunnelling spectra give on a substrate (which itself narrows them), and the ionisation energies of three dichalcogenides were within 0.15 eV of the usual values on a substrate, so that with the narrow gaps their affinities came out 0.4 to 0.6 eV too large, while wide-gap BN's ionisation energy was 1.5 eV too small. Those tests were all without HSE06."}, "notes": ["The gap is called direct or indirect in the zone of the layer's magnetic cell.", "The f electrons may fill other orbitals in each run in HSE06 or with spin–orbit coupling, which isn't checked, so those gaps are less sure.", "The layer's other figures leave out spin–orbit coupling.", "The free layer keeps the order of spins that it has within the crystal, and no other was tried.", "The shortest contact between the crystal's layers is I–I.", "The layer was relaxed with about 14 Å of vacuum between its images, keeping its symmetry, and wasn't tested for distortions or unstable vibrations. Its cell is converged to about 0.3% by its stress, with any steps made between relaxations in fixed cells.", "The space group and the ground state are the bulk crystal's, as are the sizes of the errors in the later notes, though their warnings about the method hold for the layer too.", "The remaining notes are on the crystal's structure and ground state.", "Nearly all the compounds of Am from which the hull is built are copies of like elements' compounds, so a missing competing phase is likelier than usual.", "In our tests against measurement, r²SCAN bound trivalent americium too weakly, by about 0.8 eV for each Am atom, and tetravalent by 0.4. So it can make americium divalent where it really isn't.", "r²SCAN puts the filled 5f levels of americium too high and the empty ones too low, so the real gap may be much wider than r²SCAN's, as it was by 1.5 to 2 eV in our tests of three dioxides.", "With spin–orbit coupling a gap in r²SCAN+rVV10 is usually too narrow, so it needn't be nearer the real one than the gap without.", "r²SCAN+rVV10 can choose the wrong magnetic order, or give one to a crystal that really has none."], "caution": "Some of these results are doubtful; see the notes after them.", "values": {"exfoliation_energy_meV_per_Å2": 17.8, "exfoliation_energy_meV_per_atom": 53, "layer_band_gap_eV": 1.62, "layer_gap_is_direct": null, "layer_least_direct_gap_eV": 1.66, "layer_least_direct_gap_at": "Γ", "layer_band_gap_hse06_eV": 2.83, "layer_band_gap_with_spin_orbit_eV": 1.0, "layer_ionisation_energy_eV": 3.92, "layer_electron_affinity_eV": 2.29, "layer_magnetic_order": "antiferromagnetic", "layer_thickness_between_outermost_nuclei_Å": 6.03, "layer_strain_when_freed_percent": -1.5, "layer_spacing_in_the_crystal_Å": 8.59, "shortest_contact_between_layers_Å": 4.09}, "structure": {"free_layer": {"layer_group_in_its_standard_setting": "p4/nmm", "cell": {"a": 5.865, "b": 5.865, "gamma": 90.0}, "columns": ["element", "x", "y", "height_Å", "moment_within_its_sphere_μB"], "atoms": [["Am", 0.0, 0.0, -1.436, -6.28], ["Am", 0.5, 0.5, -1.436, 6.28], ["Am", 0.0, 0.5, 1.436, -6.28], ["Am", 0.5, 0.0, 1.436, 6.28], ["I", 0.0, 0.5, -3.015, 0.0], ["I", 0.5, 0.0, -3.015, 0.0], ["I", 0.0, 0.0, 3.015, 0.0], ["I", 0.5, 0.5, 3.015, 0.0], ["F", 0.25, 0.25, 0.0, 0.0], ["F", 0.25, 0.75, 0.0, 0.0], ["F", 0.75, 0.25, 0.0, 0.0], ["F", 0.75, 0.75, 0.0, 0.0]], "relaxed_in": "r²SCAN+rVV10"}, "bulk_crystal": {"origin_choice": 2, "cell": {"a": 4.211, "c": 8.593}, "sites": [["Am", "2c", 0.25, 0.25, 0.1639], ["I", "2c", 0.25, 0.25, 0.663], ["F", "2a", 0.75, 0.25, 0]], "relaxed_in": "r²SCAN+rVV10", "starting_structure": "a calculated one, made by putting other elements into a structure from the Materials Project or the Crystallography Open Database, with its cell estimated from like compounds, by learned potentials and a fit to DFT's volumes"}}, "ground_state": {"method": "r²SCAN+rVV10", "program": "our DFT code", "energy_above_hull_meV_per_atom": 0, "magnetic_order": "antiferromagnetic"}, "notes_on_the_results": {"notes": ["The layer's gap comes out indirect, with its valence top at a point 0.8 of the way from Γ to M and its conduction bottom at Γ, but by under 0.1 eV, too little for the method to settle.", "In HSE06, by our DFT code, at the same positions and without spin–orbit coupling, the layer's gap is 2.83 eV. With americium this gap may depend on the code: in our one test, of its diiodide, VASP's was 0.4 eV narrower than our DFT code's. The crystal's gap in HSE06 is 2.69 eV.", "In our DFT code's r²SCAN+rVV10, the layer's gap is 1.00 eV with spin–orbit coupling and 1.62 eV without. The run with the coupling was started with the spins along the layer's normal.", "The cell given is the layer's magnetic one, with 2 times the area of its chemical cell.", "The layer keeps about the crystal's gap, which suggests that its f electrons fill the same orbitals. If they don't, the exfoliation energy may be far off."]}, "run_times": {"this_property": ["Our DFT code, r²SCAN+rVV10 single point, 3 runs (12 atoms, spin-polarised): from 53 s (4×4×4 k-mesh) to 96 s (16 k-points, cell with vacuum) on 4 vCPUs (AMD EPYC), summing to 3.8 min.", "Our DFT code, r²SCAN+rVV10 single point (12 atoms, 4×4×4 k-mesh, spin-polarised): 21 s on 16 vCPUs (AMD EPYC).", "Our DFT code, r²SCAN+rVV10 relaxation in a fixed cell, 4 runs (12 atoms, 16 k-points, spin-polarised, cell with vacuum): from 83 s to 1.7 min (both of those: 5 steps) on 16 vCPUs (AMD EPYC), summing to 6.1 min.", "Our DFT code, r²SCAN+rVV10 single point with band energies, 5 runs (12 atoms, 16 k-points, spin-polarised, cell with vacuum): from 30 s to 50 s (both of those: bands at 20 k-points) on 16 vCPUs, summing to 3.4 min.", "Our DFT code, HSE06 single point with band energies (12 atoms, 16 k-points, bands at 3 k-points, spin-polarised, cell with vacuum): 5.8 min on 32 vCPUs (AMD EPYC).", "Our DFT code, HSE06 single point with band energies (12 atoms, 24 k-points, bands at 1 k-point, spin-polarised): 3.3 min on 16 vCPUs (AMD EPYC).", "Our DFT code, r²SCAN+rVV10+SOC single point with band energies, 2 runs (12 atoms, 16 k-points, cell with vacuum): 4.6 min (bands at 13 k-points) and 5.3 min (with a search for the band edges over many further k-points) on 16 vCPUs (AMD EPYC).", "Together these used 9.5 vCPU-hours."]}}